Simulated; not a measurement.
{"formula": "Sr2YIn3", "space_group": "Cmmm", "property": "electric field gradients and quadrupole couplings", "method": {"name": "r²SCAN", "program": "dft", "known_error": "In our tests on 74 crystals, 83 quadrupole couplings of various elements lay typically 10% from the measured ones, and within 25% four times in five, though small ones can be far off."}, "notes": ["The gradients are for atoms at rest. Vzz is the tensor's principal value of largest size. A coupling is the size of eQVzz/h, for the isotope's tabulated quadrupole moment Q (Stone, IAEA, INDC(NDS)-0833, 2021). A site's number counts its element's sites in the structure's order.", "Spin–orbit coupling is left out, which can move the gradients at and beside In. In our tests it moved some heavy elements' by next to nothing, and Bi's in Bi₂Se₃ by over half."], "caution": "Some of these results are doubtful; see the notes after them.", "structure": {"cell": {"a": 5.598, "b": 16.813, "c": 7.864}, "sites": [["Sr", "2a", 0, 0, 0], ["Sr", "2d", 0, 0, 0.5], ["Sr", "4i", 0, 0.3368, 0], ["Y", "4j", 0, 0.3353, 0.5], ["In", "4l", 0, 0.5, 0.2711], ["In", "8n", 0, 0.1728, 0.2732]], "relaxed_in": "r²SCAN", "starting_structure": "a calculated one from the Alexandria database"}, "values": {"sites": {"Sr1": {"Vzz_1e21_V_per_m2": 0.76, "asymmetry": 0.29, "isotope": "87Sr", "quadrupole_coupling_size_MHz": 5.59, "highest_NQR_line_MHz": 0.925}, "Sr2": {"Vzz_1e21_V_per_m2": 3.64, "asymmetry": 0.59, "isotope": "87Sr", "quadrupole_coupling_size_MHz": 26.8, "highest_NQR_line_MHz": 4.34}, "Sr3": {"Vzz_1e21_V_per_m2": -2.44, "asymmetry": 0.31, "isotope": "87Sr", "quadrupole_coupling_size_MHz": 18.0, "highest_NQR_line_MHz": 2.98}, "Y": {"Vzz_1e21_V_per_m2": -2.06, "asymmetry": 0.97}, "In1": {"Vzz_1e21_V_per_m2": -4.87, "asymmetry": 0.39, "Vzz_axis": "along b", "isotope": "115In", "quadrupole_coupling_size_MHz": 90.9, "highest_NQR_line_MHz": 15.0}, "In2": {"Vzz_1e21_V_per_m2": 2.94, "asymmetry": 0.06, "Vzz_axis": "towards a neighbouring Sr", "isotope": "115In", "quadrupole_coupling_size_MHz": 54.9, "highest_NQR_line_MHz": 9.15}}}, "ground_state": {"method": "r²SCAN", "program": "dft", "energy_above_hull_meV_per_atom": 33, "magnetic_order": "none"}, "notes_on_the_results": {"notes": ["At In1, a coarser mesh of k-points changes the gradient by 9%.", "At In2, a coarser mesh of k-points changes the gradient by 14%.", "By Löwdin's projections, In1's p orbital along the axis of Vzz holds 0.79 electrons, and the two across it 0.72 each on average; In2's p orbital along the axis of Vzz holds 0.71 electrons, and the two across it 0.75 each on average. These counts move charge from anions to cations, so they compare only between sites with like neighbours, and to about 0.03 electron. In our tests an imbalance of under 0.2 electron followed the gradient poorly.", "At Sr1, Sr2, Sr3 and Y, a coarser mesh of k-points may change the gradient by up to a quarter, or by 0.04 × 10²¹ V/m² where it is small.", "Where the asymmetry is near 1, Vzz's sign and axis say little."]}, "run_times": {"this_property": ["r²SCAN single point with electric field gradients, 2 runs (12 atoms): 11 s (300 k-points) and 17 s (540 k-points) on 16 vCPUs (AMD EPYC).", "r²SCAN single point (12 atoms, 300 k-points): 18 s on 16 vCPUs (AMD EPYC).", "Together these used 12 vCPU-minutes."]}}